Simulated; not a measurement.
{"film": "amorphous Ga–Zn oxide (Ga:Zn = 2:1)", "defect": "one H in an oxygen vacancy", "method": "Plane-wave PAW DFT in VASP 6.6.1, with the potentials In_d, Ga_d_GW, Zn, O and H, at 450 eV, in a periodic amorphous cell of about 72 metal atoms, made self-consistent at the one k-point (¼, ¼, ¼). Each run begins with a rough one in PBEsol, which in a charged cell gives a BRMIX warning, as it starts from neutral atoms. Every run is a single point at a structure that r²SCAN relaxed in our DFT code, in a cell that a learned potential had quenched. A defect's structure is a minimum from a search about one site. It needn't be the lowest there, nor its charge the stable one. The cell has one defect for about 100 O, and a uniform background cancels any charge. Its O are matched to the perfect film's by the least movement, which also names any vacant site, and a distance from the defect is from the nearest of that site and its H. r²SCAN and LAK are meta-GGAs, and HSE06 is a screened hybrid. A shift is a core electron's binding energy, as XPS sees it, less its element's mean in the perfect cell. An initial-state shift has no hole, and is that of the depth of r²SCAN's 1s level, for the metals too. A shift with the hole comes from the cost in total energy of taking an electron from one atom's O 1s, In 3d, Ga 2p or Zn 2p shell and out of the cell, while the valence electrons relax, without spin, and the atoms and the other core electrons are held. That cost less the 1s level's depth is set against its mean over eight O, or two atoms of that metal, drawn at random from the perfect cell, and the difference is added to the initial-state shift. A defect's cell is aligned with the perfect one on the levels of the half of the atoms that lie furthest from the defect. The atoms described are any hydroxyl's O, the nearest metal to any H on metal and, where electrons are trapped, the nearby metal or pair of metals whose spheres gain most s electrons in r²SCAN. Beside an H, those must also match the metals that hold the electrons in our DFT code. If that leaves no O or no metal, the most changed one is added, which is that within 4 Å whose 1s level the defect moves most, up or down. In, Ga and Zn count as bonded to O within 2.65, 2.35 and 2.5 Å, and to H within 2.45, 2.2 and 2.25, and H to O within 1.3.", "film's_making": "The film is modelled by 8 cubic, periodic and stoichiometric cells of 168 atoms, with no surface and no hydrogen of their own. A learned potential cooled each from a melt, at 10 K/ps from 1,900 to 700 K, at no pressure. r²SCAN relaxed the cells to zero pressure, though a cube keeps a shear stress of about 1 GPa, and aged them: it put a vacancy (neutral, and +2) or a proton at each O, or a hydride beside each metal atom, relaxed, undid that and relaxed again, and kept any form that was over 0.04 eV lower with no O–O or metal–metal bond. A wider search can still find lower ones. A sputtered or ALD film isn't made so, and its structure may differ.", "known_errors": "An initial-state shift can have the wrong sign beside a defect: in our first 450 or so defects, r²SCAN's hole added 0.4 to 1.0 eV at a hydroxyl, and took 0.3 to 1.0 eV from a metal with trapped electrons, 0.2 ± 0.1 from a hydride's metal and 0.1 ± 0.2 from an O beside a vacancy. Beside a charged defect that was alone, with no free carriers, the shifts would be roughly 0.2 eV higher for each positive charge and lower for each negative one, which can be 100% of them, and that isn't added. The few drawn atoms leave the zero of the shifts with a hole unsure by about 0.04 eV, or 8% of a shift of 0.5 eV. In five defects' cells, a cutoff of 600 eV or four k-points moved r²SCAN's shifts by at most 0.01 eV, or 2% of their mean size. Between gases, such shifts were within about 5% of those of PySCF with all electrons, though each metal had only two or three gases. No larger cell was tried, and no second code has repeated a film.", "lab_check": "Against hydroxyls' measured O 1s shifts in eight crystalline hydroxides and oxyhydroxides, r²SCAN's were 14% (0.16 eV) off on average, mostly too small, which passes our bar of 25%. LAK's and HSE06's were 12% off. In amorphous InGaZnO₄, ZnGa₂O₄ and ZnAl₂O₄, seven separations of O 1s from a metal's line, less the same in that metal's own oxide, were 92% (0.23 eV) off in r²SCAN, which misses that bar, though the sources themselves scatter by 0.1 to 0.3 eV. The shifts of metal–metal bonds in GaSe and InSe had the right sign and were 33% too small, but are too few for a test. No shift at a vacancy or a hydride was checked.", "series": "XPS shifts: single H atoms in oxygen vacancies in amorphous Ga–Zn oxide (Ga:Zn = 2:1)", "cell": {"name": "cell 8, site 138", "atoms_with_no_defect": "Ga48 Zn24 O96", "side_Å": 12.94, "film's_density_g/cm³": 5.08}, "charge": "−1", "hydrogen_is": "H on metal", "metals_about_the_vacant_site_in_the_perfect_film": "Ga2Zn2", "atoms_within_4_Å_of_the_defect_or_described_below,_by_their_numbers_in_this_cell,_xyz_in_Å": "the vacant site: -0.21 0.15 0.12; H 167: 0.00 0.00 0.00; Ga 13: -0.38 -0.99 1.26; Ga 2: -0.17 -0.59 -1.80; O 113: -2.01 -0.05 1.67; Zn 48: -2.43 1.01 -0.05; O 148: -1.67 0.51 -1.74; O 103: 1.12 -1.86 -1.13; O 162: 0.99 -0.70 2.51; O 157: -0.77 -2.67 0.66; O 105: 2.87 0.36 -0.42; O 117: 0.18 2.28 2.26; O 85: 1.15 0.14 -3.03; Zn 68: 2.30 2.26 -0.35; Ga 17: 2.80 -1.23 -1.35; O 160: -0.99 -2.24 -2.27; Zn 63: -1.50 1.65 2.89; Zn 64: 1.60 1.18 2.93; Ga 12: -0.05 -3.37 -0.93; O 122: -2.79 2.73 0.89; O 73: -1.11 3.65 -1.28; Ga 39: 0.75 3.98 -0.87", "about_this_form": ["A wider search in r²SCAN has since found a lower form at this site and charge.", "Its H is bonded as at charge +1, and metals nearby trap the two further electrons. Except in Ga-rich films with no In, such forms nearly always lie over their site's form at +1 in HSE06, even with the Fermi level at the conduction edge.", "The film doesn't go back once this defect is undone, so its changes include a lasting rearrangement."], "atoms": [{"line": "O 1s of atom 73", "is": "the most changed O within 4 Å", "neighbours_(and_how_many_O_each_metal_has)": "Ga at 1.83 Å (4 O), Ga at 1.88 Å (4 O), Ga at 1.94 Å (3 O)", "from_the_defect_Å": 3.88, "in_the_perfect_film": "Ga at 1.84 Å (4 O), Ga at 1.86 Å (4 O), Ga at 1.91 Å (4 O)", "moved_from_there_Å": 0.35, "initial-state_shift_in_r²SCAN_eV": -0.09, "of_which_the_change_from_the_perfect_film_eV": -0.58, "shift_with_the_hole_eV": {"r²SCAN": -0.15, "LAK": -0.17, "HSE06": -0.15}}, {"line": "Ga 2p of atom 13", "is": "the nearest metal to an H on metal", "neighbours": "O at 1.83, 1.87 and 1.92 Å; H at 1.65 Å; nearest metal Ga at 3.09 Å", "from_the_defect_Å": 1.62, "in_the_perfect_film": "O at 1.84, 1.88, 1.93 and 1.95 Å; nearest metal Zn at 2.97 Å", "moved_from_there_Å": 0.34, "initial-state_shift_in_r²SCAN_eV": 0.21, "of_which_the_change_from_the_perfect_film_eV": 0.08, "shift_with_the_hole_eV": {"r²SCAN": -0.05, "LAK": -0.03, "HSE06": -0.04}}, {"line": "Zn 2p of atom 68", "is": "a metal with a share of the trapped electrons", "neighbours": "O at 1.99, 2.10 and 2.35 Å; nearest metal Ga at 2.37 Å", "from_the_defect_Å": 3.24, "in_the_perfect_film": "O at 1.93, 1.97, 1.98, 2.27 and 2.37 Å; nearest metal Zn at 2.83 Å", "moved_from_there_Å": 1.67, "s_electrons_gained_in_r²SCAN": 0.15, "initial-state_shift_in_r²SCAN_eV": 0.72, "of_which_the_change_from_the_perfect_film_eV": 0.36, "shift_with_the_hole_eV": {"r²SCAN": 0.07, "LAK": 0.1, "HSE06": 0.01}}, {"line": "Ga 2p of atom 39", "is": "a metal with a share of the trapped electrons", "neighbours": "O at 1.91, 1.93 and 1.94 Å; nearest metal Zn at 2.37 Å", "from_the_defect_Å": 4.08, "in_the_perfect_film": "O at 1.81, 1.83, 1.86 and 1.90 Å; nearest metal Ga at 3.06 Å", "moved_from_there_Å": 0.44, "s_electrons_gained_in_r²SCAN": 0.13, "initial-state_shift_in_r²SCAN_eV": -0.53, "of_which_the_change_from_the_perfect_film_eV": -0.83, "shift_with_the_hole_eV": {"r²SCAN": -1.02, "LAK": -1.02, "HSE06": -1.1}}], "other_atoms_within_4_Å": {"columns": "the atom (and its neighbours), its distance from the defect in Å, its initial-state shift in r²SCAN, and the change in that from the perfect film, in eV", "rows": ["Ga 2 (4 O and 1 H, was 5 O) 1.90 0.29 0.51", "O 113 (GaZn3, was Ga2Zn3) 2.38 0.28 0.13", "Zn 48 (4 O) 2.39 0.53 0.25", "O 148 (GaZn2) 2.39 -0.14 0.45", "O 103 (Ga3) 2.45 -0.46 0.23", "O 162 (Ga2Zn) 2.79 0.26 0.00", "O 157 (Ga2Zn) 2.85 -0.52 -0.07", "O 105 (Ga2Zn) 2.93 -0.04 -0.03", "O 117 (GaZn2, was GaZn3) 3.05 -0.41 -0.39", "O 85 (Ga3) 3.24 0.47 0.01", "Ga 17 (4 O) 3.34 -0.25 -0.01", "O 160 (Ga3) 3.34 -0.22 0.01", "Zn 63 (4 O) 3.41 -0.10 -0.13", "Zn 64 (4 O) 3.50 0.06 -0.34", "Ga 12 (5 O) 3.50 -0.34 0.00", "O 122 (Ga2Zn) 3.73 0.17 -0.12"]}, "initial-state_shifts_in_r²SCAN_of_the_cell's_95_O": {"mean_change_from_the_perfect_film_of_the_11_within_4_Å_eV": -0.03, "greatest_eV": {"here": 0.56, "at_the_same_sites_in_the_perfect_film": 0.85}, "number_over_+0.8_eV": {"here": 0, "at_the_same_sites_in_the_perfect_film": 1}}, "rough_addition_to_the_shifts_beside_the_defect_if_it_were_alone,_with_no_background_or_free_carriers,_as_a_point_charge_in_the_film's_calculated_static_permittivity_eV": -0.25, "mean_seconds_for_one_hole_on_16_vCPUs,_with_the_last_two_starting_from_r²SCAN's_orbitals": {"the start in PBEsol": 257, "r²SCAN": 331, "LAK": 344, "HSE06": 2820}, "run_times": ["r²SCAN ground state, with core levels and field gradients, in VASP, 2 runs (168 atoms): 619 to 736 s each on 16 vCPUs (AMD EPYC).", "single points with a core hole in r²SCAN, then LAK, then HSE06, in VASP, 4 runs (168 atoms): 3,486 to 4,123 s each on 16 vCPUs (AMD EPYC, Intel Xeon).", "LAK ground state, with core levels and field gradients, in VASP (168 atoms): 626 s on 16 vCPUs (AMD EPYC).", "HSE06 ground state, with core levels and field gradients, in VASP (168 atoms): 2,307 s on 16 vCPUs (Intel Xeon)."]}